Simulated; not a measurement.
{"formula": "Sc2CF2", "space_group": "P-3m1", "property": "point defect", "of": {"defect": "interstitial C"}, "method": {"name": "HSE06 supercell at one k-point, with the atoms held where r²SCAN+rVV10 left them after a search in PBEsol, and corrected for its size", "program": "VASP 6.6.1, with our DFT code for the band gap and the permittivities, and pydefect 0.10.1 for the correction"}, "notes": ["Charges from +4 to −2 were calculated, in a supercell of 90 atoms whose images lie 9.9 Å apart. There, at one mean-value k-point, away from Γ, VASP relaxed 42 defect structures with PBEsol, and then, with r²SCAN+rVV10, the best at each charge that the defect held. A relaxation stops, often at its first step in the second functional, once it is predicted to gain under 4 meV more in the first or 8 meV in the second, and that gain is counted. One that runs out of steps may have up to 50 meV left. The size correction (after Kumagai and Oba) uses a static permittivity of 10 to 31 by axis.", "Each charge's spin was chosen at a k-point that splits degenerate levels, and in PBEsol unless another came close there, so a higher one may be the true one. Only its likeliest places were calculated, so a lower one may have been missed. Only the nearest neighbours are listed, so longer bonds may be left out.", "The remaining notes are on the crystal's structure and ground state.", "The gap in r²SCAN+rVV10 is typically 20 to 30% too narrow, by our tests."], "caution": "Some of these results are doubtful; see the notes after them.", "structure": {"cell": {"a": 3.302, "c": 6.435}, "sites": [["Sc", "2d", "1/3", "2/3", 0.1954], ["C", "1a", 0, 0, 0], ["F", "2d", "1/3", "2/3", 0.6367]], "relaxed_in": "r²SCAN+rVV10", "starting_structure": "a calculated one from the Open Quantum Materials Database"}, "values": {"host_band_gap_eV": 1.85, "stable_charges": [4, 3, 2, 1, 0, -1, -2], "transition_levels": [{"charges": "+4/+3", "above_valence_band_eV": 0.57, "below_conduction_band_eV": 1.29}, {"charges": "+3/+2", "above_valence_band_eV": 0.77, "below_conduction_band_eV": 1.08}, {"charges": "+2/+1", "above_valence_band_eV": 0.95, "below_conduction_band_eV": 0.91}, {"charges": "+1/0", "above_valence_band_eV": 1.13, "below_conduction_band_eV": 0.72}, {"charges": "0/-1", "above_valence_band_eV": 1.48, "below_conduction_band_eV": 0.37}, {"charges": "-1/-2", "above_valence_band_eV": 1.64, "below_conduction_band_eV": 0.22}]}, "ground_state": {"method": "r²SCAN+rVV10", "program": "our DFT code", "energy_above_hull_meV_per_atom": 0, "magnetic_order": "none"}, "notes_on_the_results": {"notes": ["VASP then ran HSE06 on seven of the defect's structures and on the perfect cell, with the atoms held. Those are the states that were stable in r²SCAN or might become so, and the hybrid hasn't tested any other charge. The valence-band top is the perfect cell's highest level, moved by r²SCAN's step from its k-point to the true top, and the gap of 1.9 eV is HSE06's by our DFT code.", "As the Fermi level rises through the gap, the defect's charge goes from +4 to +3, then +2, then +1, then 0, then −1, then −2. (+4/+3) lies 0.57 eV above the valence-band top and 1.29 eV below the conduction-band bottom. (+3/+2) lies 0.77 eV above the valence-band top and 1.08 eV below the conduction-band bottom. (+2/+1) lies 0.95 eV above the valence-band top and 0.91 eV below the conduction-band bottom. (+1/0) lies 1.13 eV above the valence-band top and 0.72 eV below the conduction-band bottom. (0/−1) lies 1.48 eV above the valence-band top and 0.37 eV below the conduction-band bottom. (−1/−2) lies 1.64 eV above the valence-band top and 0.22 eV below the conduction-band bottom.", "Counting from the valence-band top, the study from r²SCAN+rVV10's energies, in the same gap, has (+4/+3) at 0.42 eV; (+3/+2) at 0.64 eV; (+2/+1) at 0.81 eV; (+1/0) at 0.98 eV; (0/−1) at 1.30 eV; (−1/−2) at 1.47 eV.", "At a charge of +2, it has 2 C at 1.39 Å. At a charge of +1, with one unpaired electron and 83% of the atoms' spin on six Sc and two C, it has 1 C at 1.27 Å. At a charge of +3, with one unpaired electron and 55% of the atoms' spin on two Sc and one C, it has 2 C at 1.36 Å. At a charge of 0, it has 1 C at 1.29 Å. At a charge of +4, it has 2 C at 1.33 Å.", "That near the conduction-band bottom, and at so high a charge, (−1/−2) may not lie in the gap at all, given the error of the correction for the cell's size.", "The charges +3, +2, +1 and −1 are stable by 0.10 eV at most, which is within this method's error, so they may not all be stable."], "on_the_method": {"known_error": "This sort of defect wasn't checked systematically, but donors' levels deeper than 0.1 eV were 0.3 eV from measured ones on average, and anion vacancies' 0.5 eV."}}, "run_times": {"this_property": ["Our DFT code, r²SCAN single point, 2 runs (5 atoms): 3 s (726 k-points) and 4 s (196 k-points) on 4 vCPUs (AMD EPYC).", "Our DFT code, r²SCAN single point with band energies, 2 runs (5 atoms, 196 k-points): 3 s (bands at 132 k-points) and 4 s (bands at 22 k-points) on 4 vCPUs (AMD EPYC).", "Our DFT code, HSE06 single point with band energies (5 atoms, 288 k-points, bands at 1 k-point): 20 s on 16 vCPUs (Intel Xeon).", "Our DFT code, r²SCAN single point with band energies (5 atoms, 375 k-points, bands at 4 k-points): 6 s on 4 vCPUs (Intel Xeon).", "Our DFT code, r²SCAN DFPT Γ-point phonons, permittivity and Born charges with their ground state (5 atoms, 288 k-points, further k-points of its own for the field's response): 47 s on 4 vCPUs (Intel Xeon).", "pydefect, finite-size charge corrections, 45 runs: 2 to 5 s each on 4 vCPUs, summing to 1.8 min.", "Its runs, timed or not, include those on the perfect crystal, and the semilocal search for the defect's structures."]}}